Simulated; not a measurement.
{"formula": "LaCu2GaP", "space_group": "I4mm", "property": "plasma frequency and Fermi velocity", "method": {"name": "r²SCAN", "program": "The DFT code and BoltzTraP2 26.3.1", "known_error": "In our tests on 28 metals, its plasma frequencies missed the measured ones by 13% in the median and were mostly too high, most of all in the magnets Fe and FeSn, at 1.7 and 2.6 times the measured."}, "notes": ["BoltzTraP2 interpolated the bands from 210 irreducible k-points. The sums over the Fermi surface are at 300 K, without spin–orbit coupling. The plasma frequency is Drude's, unscreened. All electrons are taken to have one mean free path λ, which isn't calculated. Correlations that make electrons heavier are left out."], "structure": {"cell": {"a": 4.129, "c": 10.129}, "sites": [["La", "2a", 0, 0, 0], ["Cu", "4b", 0, 0.5, 0.2451], ["Ga", "2a", 0, 0, 0.3737], ["P", "2a", 0, 0, 0.6187]], "relaxed_in": "r²SCAN", "starting_structure": "a calculated one from the Open Quantum Materials Database"}, "values": {"plasma_frequency_eV": 3.86, "rms_fermi_velocity_1e5_m_per_s": 6.05, "resistivity_times_mean_free_path_1e-16_ohm_m2": 20.8, "lowest_plasma_frequency_eV": 2.97, "highest_plasma_frequency_eV": 4.24, "resistivity_times_mean_free_path_along_best_axis_1e-16_ohm_m2": 18.3, "resistivity_times_mean_free_path_along_worst_axis_1e-16_ohm_m2": 28.5}, "ground_state": {"method": "r²SCAN", "program": "dft", "energy_above_hull_meV_per_atom": 97, "magnetic_order": "none"}, "notes_on_the_results": {"notes": ["The plasma frequency is 4.24 eV in the ab plane and 2.97 along c, with a root mean square of 3.86. On their own k-mesh, these sums have 0.27 states per eV and atom at the Fermi level.", "The resistivity times λ is 18.3 × 10⁻¹⁶ Ω m² in the ab plane and 28.5 along c, with a harmonic mean of 20.8."]}, "run_times": {"this_property": ["r²SCAN single point with band energies, 3 runs (5 atoms, 512 k-points): from 11 s (bands at 89 k-points) to 25 s (bands at 320 k-points) on 4 vCPUs (AMD EPYC), summing to 53 s.", "BoltzTraP2, band interpolation and Boltzmann transport, 2 runs (5 atoms, 3 bands): 6 s (89 irreducible k-points) and 6 s (210 irreducible k-points) on 4 vCPUs (AMD EPYC).", "Together these used 4.3 vCPU-minutes."]}}